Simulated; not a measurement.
{"formula": "La2(HPO3)3·2H2O", "space_group": "P-1", "property": "refractive index and optical absorption", "method": {"name": "r²SCAN by independent particles, moved to HSE06's gap, without excitons, local fields, phonons or spin–orbit coupling", "program": "dft", "known_error": "In our tests on 54 crystals with direct gaps over 1.2 eV, it missed the refractive index measured below the gap by 3% on average, while Abbe numbers were about a quarter too high, and absorption near the edge was often only half the measured."}, "notes": ["r²SCAN misplaces the f levels of La, so the transitions from or to them are unreliable.", "The onsets share the error of HSE06's gap. In our tests on 19 crystals other than halides to which it gave over 6 eV, HSE06 missed the measured gap, mostly an edge of absorption, by 0.65 eV on average, and was usually too narrow.", "Coordinates of k are in the reciprocal axes of the conventional cell.", "The remaining notes are on the crystal's structure and ground state.", "The gap in r²SCAN is typically 20 to 30% too narrow, by our tests."], "structure": {"cell": {"a": 8.2, "b": 8.379, "c": 9.477, "alpha": 62.4, "beta": 68.06, "gamma": 75.33}, "sites": [["La", "2i", 0.0978, 0.0704, 0.1384], ["La", "2i", 0.3098, 0.7227, 0.5094], ["H", "2i", -0.026, 0.4762, 0.8701], ["H", "2i", 0.0671, 0.3905, 0.6113], ["H", "2i", 0.2608, 0.3277, 0.6034], ["H", "2i", 0.1714, 0.6117, 0.964], ["H", "2i", 0.2423, 0.3417, 0.3397], ["H", "2i", 0.4246, 0.5806, 0.1072], ["H", "2i", 0.4587, 0.8757, 0.8391], ["P", "2i", 0.1238, 0.2159, 0.3949], ["P", "2i", 0.3302, 0.9727, 0.7583], ["P", "2i", 0.5069, 0.3259, 0.8399], ["O", "2i", -0.0089, 0.8112, 0.4279], ["O", "2i", -0.0042, 0.7051, 0.7204], ["O", "2i", 0.0646, 0.6402, 0.0406], ["O", "2i", 0.1737, 0.4348, 0.5946], ["O", "2i", 0.1669, 0.0238, 0.884], ["O", "2i", 0.2273, 0.0472, 0.372], ["O", "2i", 0.2722, 0.8461, 0.7142], ["O", "2i", 0.3355, 0.2609, 0.9726], ["O", "2i", 0.3493, 0.8226, 0.1909], ["O", "2i", 0.4087, 0.1412, 0.6109], ["O", "2i", 0.4817, 0.4597, 0.6694]], "relaxed_in": "r²SCAN", "starting_structure": "a calculated one from the Materials Project"}, "values": {"refractive_index_at_long_wavelengths": 1.63, "electronic_permittivity": 2.65, "refractive_index_at_589_nm": 1.64, "refractive_index_at_589_nm_by_polarisation": {"at 34° from a": 1.63, "nearly perpendicular to the ac plane": 1.64, "at 56° from c": 1.66}, "birefringence_at_long_wavelengths": 0.026, "birefringence_at_589_nm": 0.026, "abbe_number": 72, "onset_of_direct_absorption_at_1_per_μm_eV": 7.5, "onset_above_band_gap_eV": 0.05, "onset_of_direct_absorption_at_10_per_μm_eV": 7.79, "direct_absorption_at_589_nm_per_μm": 0, "efficiency_of_an_ideal_solar_cell_0.5_μm_thick_by_direct_absorption_percent": 0.0}, "ground_state": {"method": "r²SCAN", "program": "dft", "energy_above_hull_meV_per_atom": 31, "magnetic_order": "none"}, "notes_on_the_results": {"notes": ["Every transition is moved up by 1.94 eV, which makes the least direct gap 7.50 eV, as in HSE06. The band gap in HSE06 is 7.45 eV, and without phonons nothing is absorbed between the two.", "The transition across r²SCAN's least direct gap, at the zone-boundary point k = (0, 0, 0.5), is weak: its Kane energy 2|p|²/m is 0.06 eV, as a mean over polarisations. Several states lie at each end, and the Kane energy is summed over those at one end. The first transition at that point whose mean Kane energy is 1 eV or more lies 1.86 eV higher.", "The polarisations' onsets lie close together: their spread, from where one reaches 1 per μm to where all do, is 0.04 eV.", "Up to 15 eV, the mean ε₂, smoothed by 0.1 eV, has a peak of 3.4 at 11.6 eV."]}, "run_times": {"this_property": ["HSE06 single point with band energies (46 atoms, 12 k-points, bands at 4 k-points): 30 s on 16 vCPUs (AMD EPYC).", "r²SCAN single point with independent-particle optics (46 atoms, 36 k-points, 288 bands, k·p interpolation between the k-points): 45 s on 16 vCPUs (AMD EPYC).", "r²SCAN single point with independent-particle optics (46 atoms, 36 k-points, 1 k-point for the optics, 134 empty bands): 25 s on 16 vCPUs (AMD EPYC).", "Together these used 27 vCPU-minutes."]}}